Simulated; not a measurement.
{"formula": "Cs3SmHo2S6", "space_group": "C2/m", "property": "Bader charges", "method": {"name": "r²SCAN+rVV10, with Bader's analysis of the density", "program": "our DFT code", "known_error": "In our tests on ten compounds of lanthanides with 4f in the core, our DFT code's charge on the lanthanide was 0.03 to 0.08 e higher than VASP's, and no other element's differed by more."}, "notes": ["A Bader charge is not an oxidation state: in a salt it's usually smaller, and in an alloy it also counts how the atoms share the space.", "Our own script averages the atoms' charges, and gives any maximum of the density on a bond between two like atoms of a non-metal or metalloid to those atoms.", "The remaining notes are on the crystal's structure and ground state.", "Sm and Ho are calculated as trivalent, with their 4f electrons held in the core, so those moments and levels are left out. Their PAW files are pslibrary's, regenerated with an added f projector that was set by agreement with VASP.", "Sm's empty 4f level may really lie below the conduction band, and narrow the gap.", "The gap in r²SCAN+rVV10 is usually too narrow, unless a real 4f level lies inside it."], "values": {"mean_charges_e": {"Cs": 0.79, "Sm": 1.96, "Ho": 1.98, "S": -1.38}, "mean_basin_volumes_Å3": {"Cs": 35.0, "Sm": 17.9, "Ho": 15.5, "S": 31.9}}, "structure": {"cell": {"a": 7.051, "b": 12.213, "c": 8.362, "beta": 106.32}, "sites": [["Cs", "2a", 0, 0, 0], ["Cs", "4g", 0, 0.3346, 0], ["Sm", "2d", 0, 0.5, 0.5], ["Ho", "4h", 0, 0.1667, 0.5], ["S", "4i", 0.2209, 0, 0.683], ["S", "8j", 0.2312, 0.3299, 0.6837]], "relaxed_in": "r²SCAN+rVV10", "starting_structure": "a calculated one from the Alexandria database"}, "ground_state": {"method": "r²SCAN+rVV10", "program": "our DFT code", "energy_above_hull_meV_per_atom": 4, "magnetic_order_without_4f_moments": "none"}, "run_times": {"this_property": ["Our DFT code, r²SCAN+rVV10 single point with Bader charges (12 atoms, 108 k-points): 13 s on 16 vCPUs (Intel Xeon)."]}}